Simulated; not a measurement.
{"fragment": "CH2N", "formula": "CH2N", "face": "NiAl(100)", "about": "Part of a network of reactions for the thermal atomic layer deposition of NiAl on itself. The slab was cut from the crystal at rev-vdW-DF2's lattice (a = 2.881 Å), and is 8.6 Å thick, with its lowest 57% of atoms held and Al outermost. In rev-vdW-DF2 its surface energy is 26% above that of the lowest face that was tried, (110), at chemical potentials midway between those of the film's equilibria with its two neighbouring solids. In rev-vdW-DF2's tests of this slab with Cl, CO and an adatom, a finer k-mesh than the energies' moved an energy of adsorption by up to 0.02 eV (1.4%), a wider cell (where the site was the same) by 0.007 eV (0.4%), and more held layers by 0.03 eV (1.9%), where the percentages are of those energies' mean size.", "method": "Plane-wave PAW DFT. rev-vdW-DF2 made the structures and vibrations, from starts that learned potentials proposed, and r²SCAN+rVV10, optB88-vdW and RPBE are single points on those structures. optB88-vdW is close kin to rev-vdW-DF2, so their agreement shows little, and RPBE has no dispersion, so it binds large fragments too weakly. A star marks what is adsorbed. Each fragment is alone in its cell on a clean face, where a film that grows is crowded and rough. Energies are electronic, with no zero-point energy unless they say so. The slab is Al48Ni36, with its lowest 48 atoms held, in a cell of 1.00 nm² by 25 Å, with a dipole correction. Its k-mesh is 2×2 shifted for structures and 3×3 shifted for energies, which are extrapolated from a Gaussian smearing of 0.2 eV. Each energy had a search for lower electronic states. rev-vdW-DF2's also tested for a magnet, and the other methods have spin only where it found one. Free molecules and solids were relaxed in rev-vdW-DF2 too, in cells and meshes of their own, and each method has one cutoff for them and the slab. Atoms count as bonded within 1.22 times the sum of their covalent radii plus 0.1 Å, and hollows of different stacking aren't told apart. Wavenumbers are with the slab held still, so by the reduced mass the stretch of a bond to one of its atoms is too low, by up to about half where that atom is much the lighter.", "search": "The learned potential PET-MAD relaxed 40 starts, which were made by docking it at random sites. It then tried 16 changes to the lowest. Another learned potential relaxed 96 more starts. DFT relaxed 3 of the proposed structures.", "known_errors": ["Against 9 binding energies of H, O and small molecules on Ru, Rh and Ir, derived from measurements, the mean absolute error was 0.33 eV (29% of the mean size) in rev-vdW-DF2, 0.49 (43%) in r²SCAN+rVV10, 0.33 (29%) in optB88-vdW and 0.29 (25%) in RPBE. In rev-vdW-DF2, all of them were too strong. RPBE's error is mostly that of NH₃ and two alkanes, which it binds too weakly or not at all. In rev-vdW-DF2, 7 differences between them of over 0.2 eV (0.61 on average) were 25% off, and 100% had the right sign. So rev-vdW-DF2 missed our pass mark (0.2 eV and 25%, with differences under 50% off and 85% right in sign). Trends between faces are barely tested. No measured case had a halogen, a precursor or a large ligand, or was on Mo or a compound.", "A random 75 early fragments were searched again, about three times as hard and from another seed. In rev-vdW-DF2 that found a state over 0.1 eV lower (3% of a mean formation energy) in 6 of them, by at most 0.8 eV. The larger ones among them had had about 50 to 65 starts on PET-MAD, where later ones have 112."], "first_starts_that_became_something_else_on_PET-MAD": {"HCN* + H*": 1}, "formation_energy_eV": {"reaction": "CH4(g) + NH3(g) → CH2N* + 2.5 H2(g)", "rev-vdW-DF2": 0.46, "r²SCAN+rVV10": 0.66, "optB88-vdW": 0.29, "RPBE": 1.17, "range": "0.88 eV, 136% of their mean size (0.37 eV without RPBE)", "signs": "agree"}, "in_rev-vdW-DF2": {"bonded": "C to 1 Al; N to 2 Al", "bonds_to_the_slab_Å": {"C1–Al(s)": [2.09], "N4–Al(s)": [1.86, 1.88]}, "own_bonds_Å": {"C1–H2": 1.1, "C1–H3": 1.11, "C1–N4": 1.46}, "bader_charge_e": -2.04, "bader_charges_e": {"C1": -0.29, "H2": 0.01, "H3": -0.03, "N4": -1.74}, "work_function_eV": {"clean": 4.22, "with_it": 4.21}, "largest_move_of_a_slab_atom_Å": 0.22, "poses_and_their_eV_above_it_on_the_structures_mesh": [["C to 1 Al; N to 2 Al", 0.0], ["N to 2 Al", 0.01]], "structure_Å": "C1 0.00 0.00 1.82; H2 -0.55 -0.55 2.60; H3 0.90 0.42 2.30; N4 -0.84 1.02 1.18; Al(s) 0.39 -1.23 0.18; Al(s) -2.09 0.34 -0.01; Al(s) -0.46 2.50 0.11"}, "run_times": ["a search for a fragment's poses with the learned potential PET-MAD (88 atoms): 122 s on 16 vCPUs (AMD EPYC).", "relaxations with a learned potential, and not DFT (88 atoms): 16 s on one shared H100.", "rev-vdW-DF2 relaxation of a slab, 4 runs (84 to 88 atoms): 53 to 121 s each on 16 vCPUs (AMD EPYC, Intel Xeon).", "rev-vdW-DF2 single point on a slab, with a search for lower electronic states, 4 runs (84 to 88 atoms): 25 to 516 s each on 16 vCPUs (AMD EPYC, Intel Xeon).", "r²SCAN+rVV10 single point on a slab, with a search for lower electronic states, 2 runs (84 to 88 atoms): 214 to 419 s each on 16 vCPUs (Intel Xeon).", "optB88-vdW single point on a slab, with a search for lower electronic states, 2 runs (84 to 88 atoms): 37 to 53 s each on 16 vCPUs (AMD EPYC).", "RPBE single point on a slab, with a search for lower electronic states, 2 runs (84 to 88 atoms): 33 to 58 s each on 16 vCPUs (AMD EPYC, Intel Xeon).", "rev-vdW-DF2 force constants of an adsorbate by finite differences in the DFT code (88 atoms): 312 s on 16 vCPUs (AMD EPYC)."]}